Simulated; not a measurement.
{"formula": "LaMnInTe3", "space_group": "Cmcm", "property": "band gap", "method": {"name": "HSE06, without phonons or spin–orbit coupling, but for the values that name the coupling", "program": "dft", "known_error": "In our tests on eight chalcogenides of divalent manganese, HSE06 missed the measured gap by 0.3 eV on average, and was about 1 eV too narrow in the one oxide."}, "notes": ["Whether the gap is direct is judged in the zone of the magnetic cell, which is twice as large as the crystal's primitive cell and folds its bands.", "That is with the moments along c, and is only an estimate, since a magnet's band edges may be other states in the two methods.", "The remaining notes are on the crystal's structure and ground state.", "r²SCAN+rVV10 can choose the wrong magnetic order, or give one to a crystal that really has none."], "structure": {"cell": {"a": 4.515, "b": 14.882, "c": 12.146}, "sites": [["La", "4a", 0, 0, 0], ["Mn", "4c", 0, 0.4655, 0.25], ["In", "4c", 0, 0.7576, 0.25], ["Te", "4c", 0, 0.0747, 0.25], ["Te", "8f", 0, 0.3577, 0.0709]], "relaxed_in": "r²SCAN+rVV10", "starting_structure": "a calculated one from the Open Quantum Materials Database"}, "values": {"band_gap_eV": 1.47, "gap_type": "indirect", "least_direct_gap_eV": 1.54, "band_gap_with_spin_orbit_eV": 1.42}, "ground_state": {"method": "r²SCAN+rVV10", "program": "dft", "energy_above_hull_meV_per_atom": 105, "band_gap_eV": 1.18, "band_gap_with_spin_orbit_eV": 1.13, "magnetic_order": "antiferromagnetic"}, "notes_on_the_results": {"notes": ["The gap with spin–orbit coupling is HSE06's, less the 0.05 eV that the coupling takes from the gap in r²SCAN+rVV10 on this structure."]}, "run_times": {"this_property": ["HSE06 single point with band energies (24 atoms, 12 k-points, bands at 10 k-points, spin-polarised): 2.0 min on 32 vCPUs (Intel Xeon).", "PBEsol+U single point (24 atoms, 4 k-points, spin-polarised): 37 s on 4 vCPUs (Intel Xeon).", "HSE06 single point (24 atoms, 12 k-points, spin-polarised): 1.7 min on 32 vCPUs (Intel Xeon).", "Together these used 2.0 vCPU-hours."]}}